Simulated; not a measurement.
{"formula": "Ag4SnSb", "space_group": "P4mm", "property": "Mössbauer parameters", "of": {"nucleus": "121Sb"}, "method": {"name": "r²SCAN", "program": "dft", "known_error": "In our tests its isomer shifts missed 16 measured ones by 0.5 mm/s on average, and its quadrupole couplings missed 83 measured ones of various elements, three of them Sb's, by 10% in the median."}, "notes": ["The parameters are for atoms at rest. Velocities are for the γ ray of 37.13 keV. The coupling is eQVzz, for the ground level's tabulated quadrupole moment Q of −543 mb (Stone, IAEA, INDC(NDS)-0833, 2021).", "The isomer shift is against InSb, from the density at the nucleus by a straight line that is fitted to the measured shifts of 16 sites. In our tests that line put InSb itself at +0.47 mm/s, and not at zero. How well it ranks similar crystals hasn't been tested.", "Spin–orbit coupling is left out, which can move the gradients at and beside Sn and Sb. In our tests it moved some heavy elements' by next to nothing, and Bi's in Bi₂Se₃ by over half."], "caution": "Some of these results are doubtful; see the notes after them.", "values": {"sites": {"Sb": {"isomer_shift_mm_per_s": -1.59, "quadrupole_coupling_mm_per_s": 1.73, "Vzz_1e21_V_per_m2": -3.96, "asymmetry": 0.01, "Vzz_axis": "along c (towards a neighbouring Ag)"}}}, "structure": {"cell": {"a": 4.262, "c": 6.86}, "sites": [["Ag", "1a", 0, 0, 0], ["Ag", "1b", 0.5, 0.5, 0.4223], ["Ag", "2c", 0.5, 0, 0.7087], ["Sn", "1a", 0, 0, 0.408], ["Sb", "1b", 0.5, 0.5, 0.011]], "relaxed_in": "r²SCAN", "starting_structure": "a calculated one from the Alexandria database"}, "ground_state": {"method": "r²SCAN", "program": "dft", "energy_above_hull_meV_per_atom": 69, "magnetic_order": "none"}, "notes_on_the_results": {"notes": ["At Sb, a coarser mesh of k-points changes the quadrupole coupling by 0.19 mm/s.", "By Löwdin's projections, Sb's valence shell holds 1.83 s and 3.77 p electrons, of which the p orbital along the axis of Vzz holds 1.29 electrons, and the two across it 1.24 each on average. These counts move charge from anions to cations, so they compare only between sites with like neighbours, and to about 0.03 electron. In our tests an imbalance of under 0.2 electron followed the gradient poorly. In a few test crystals an s electron was worth about −19 mm/s of shift, and a p electron +1.", "The remaining notes are on the crystal's structure and ground state.", "The crystal's relaxation began in space group Pm with 6 atoms in the primitive cell, and ended within 0.03 Å of the higher symmetry of space group P4mm."]}, "run_times": {"this_property": ["r²SCAN single point with electric field gradients, 2 runs (6 atoms): 26 s (1,452 k-points) and 61 s (3,120 k-points) on 16 vCPUs (AMD EPYC).", "r²SCAN single point (6 atoms, 640 k-points): 52 s on 4 vCPUs (AMD EPYC).", "Together these used 27 vCPU-minutes."]}}